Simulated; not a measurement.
{"formula": "Li4RhPdCd2", "space_group": "P-4m2", "property": "optical response and colour of a metal", "method": {"name": "r²SCAN", "program": "dft", "known_error": "In our tests on 21 metals, its reflectance near 633 nm missed the measured one by 4 percentage points in the median, but by 19 to 28 in copper, TiN and AuAl₂, and in an earlier test by 38 in VN."}, "notes": ["The spectrum is that of independent particles, without local fields or spin–orbit coupling. The free electrons' damping isn't calculated, but taken as 0.1 eV. The transitions between bands are smeared by 0.1 eV, and their lifetimes, which would smooth peaks and dips, are left out.", "A reflectance is a flat surface's at normal incidence, and the colour is that of its mirror reflection in daylight. They and ε are means over polarisations. The film is free-standing and has that mean ε, and the sunlight is AM1.5G. The sphere is far smaller than the wavelength, and a value for a range is a mean over photon energy.", "The lowest plasmon is taken as the first energy at which ε₁ rises through zero with an ε₂ under 2, or under 5 if that zero is sharp. The strongest peak of energy loss can lie far higher."], "values": {"unscreened_plasma_energy_of_free_electrons_eV": 5.1, "least_unscreened_plasma_energy_over_polarisations_eV": 5.04, "polarisation_of_plasmon_and_onset": "none, as they are those of the mean ε", "lowest_plasmon_eV": 6.25, "interband_onset_eV": null, "reflectance_percent": {"450 nm": 60, "550 nm": 62, "633 nm": 67, "650 nm": 68}, "permittivity_at_633_nm": {"ε1": -10, "ε2": 12}, "interband_ε2": {"0.5 eV": 38, "0.75 eV": 79, "1 eV": 42, "1.25 eV": 20, "1.5 eV": 16, "2 eV": 12, "3 eV": 7.0, "5 eV": 2.3}, "plasmonic_quality_−ε1/ε2_at_633_nm": 0.83, "colour_CIELAB": {"L*": 83, "a*": 1, "b*": 2, "C*": 3}, "sunlight_absorbed_by_an_opaque_piece_percent": 30, "daylight_through_a_10_nm_film_percent": 33, "width_of_hyperbolic_range_eV": 0.0, "absorption_of_a_small_sphere_in_water_um2_per_um3": {"400 to 700 nm": 24, "700 to 1350 nm": 4.5}, "mean_interband_ε2_from_800_to_2500_nm": 41}, "structure": {"cell": {"a": 4.418, "c": 6.401}, "sites": [["Li", "1a", 0, 0, 0], ["Li", "1c", 0.5, 0.5, 0.5], ["Li", "2g", 0, 0.5, 0.2469], ["Rh", "1b", 0.5, 0.5, 0], ["Pd", "1d", 0, 0, 0.5], ["Cd", "2g", 0, 0.5, 0.7563]], "relaxed_in": "r²SCAN", "starting_structure": "a calculated one from the Open Quantum Materials Database"}, "ground_state": {"method": "r²SCAN", "program": "dft", "energy_above_hull_meV_per_atom": 3, "magnetic_order": "none"}, "notes_on_the_results": {"notes": ["The free electrons' plasma energy is 5.10 eV (5.0 across c and 5.2 along c). With the transitions between bands, the lowest plasmon lies at 6.25 eV, where the mean ε₁ rises through zero and ε₂, with the free electrons' part, is 1.4. By axis, the lowest plasmons are: 6.24 eV across c and 6.29 eV along c.", "Up to 8 eV, the mean ε₂ of the transitions between bands has a local peak of 82 at 0.7 eV. It is already over 1 at 0.3 eV, the lowest energy that is looked at, so no onset is given. A clear window, in which it stays under 1 just above the plasmon, is looked for only where the plasmon lies under 5 eV.", "Between 0.5 and 5 eV, a small sphere of it in water absorbs with its most prominent peak at 4.95 eV, where its cross-section for each volume is 161 μm² per μm³ and ε is −2.1 + 2.4i. The sphere's plasmon needs ε₁ near −3.5 and a small ε₂."]}, "run_times": {"this_property": ["r²SCAN single point with independent-particle optics (8 atoms, 490 k-points, 245-point k-mesh for the optics, 95 bands, k·p interpolation between the k-points): 49 s on 4 vCPUs (Intel Xeon)."]}}